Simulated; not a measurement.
{"formula": "RbAg3S2", "space_group": "C2/m", "property": "point defect", "of": {"defect": "Ba on Rb's site"}, "method": {"name": "r²SCAN supercell at one k-point, searched from several starting structures in PBEsol, corrected for its size, and set against HSE06's band edges", "program": "VASP 6.6.1, with our DFT code for the band edges and the permittivity, and pydefect 0.10.1 for the correction"}, "notes": ["Charges from +1 to −1 were calculated, in a supercell of 48 atoms whose images lie 9.8 Å apart. There, at one mean-value k-point, away from Γ, VASP relaxed ten defect structures with PBEsol, and then, with r²SCAN, the best at each charge that the defect held. A relaxation stops, often at its first step in the second functional, once it is predicted to gain under 4 meV more in the first or 8 meV in the second, and that gain is counted. One that runs out of steps may have up to 50 meV left. The size correction (after Kumagai and Oba) uses a static permittivity of 10.2 to 16.2 by axis.", "Only the nearest neighbours are listed, so longer bonds may be left out.", "The remaining notes are on the crystal's structure and ground state.", "r²SCAN puts Cu's and Ag's filled d levels too high, so such a compound's gap is typically 0.6 to 1.1 eV too narrow, and can close."], "caution": "Some of these results are doubtful; see the notes after them.", "values": {"host_band_gap_eV": 1.15, "stable_charges": [1, 0], "transition_levels": [{"charges": "+1/0", "above_valence_band_eV": 1.12, "below_conduction_band_eV": 0.02, "kind": "shallow donor"}], "formation_energy_with_fermi_level_at_valence_band_top_eV": {"+1": -0.06, "0": 1.06}, "formation_energy_with_fermi_level_in_mid_gap_eV": 0.51, "growth_for_these_energies": {"favours_the_defect": "most", "chemical_potentials_from_elements_at_0_K_eV": {"Ba": -4.26, "Rb": -1.82}, "in_equilibrium_with": ["the phases into which the crystal would decompose, in its place", "elemental Ag", "solid RbAgS from Alexandria", "solid BaS from the Materials Project"]}}, "structure": {"cell": {"a": 16.073, "b": 4.298, "c": 8.858, "beta": 114.34}, "sites": [["Rb", "4i", 0.1329, 0, 0.0414], ["Ag", "4i", 0.0604, 0, 0.4054], ["Ag", "4i", 0.3111, 0, 0.5865], ["Ag", "4i", 0.4025, 0, 0.3493], ["S", "4i", 0.1967, 0, 0.704], ["S", "4i", 0.4805, 0, 0.773]], "relaxed_in": "r²SCAN", "starting_structure": "a calculated one from the Materials Project"}, "ground_state": {"method": "r²SCAN", "program": "our DFT code", "energy_above_hull_meV_per_atom": 9, "magnetic_order": "none"}, "notes_on_the_results": {"notes": ["Aligned by the mean electrostatic potential, HSE06's valence-band top lies 0.45 eV below r²SCAN's, and its conduction-band bottom 0.13 eV above r²SCAN's, whose gap is 0.57 eV with the supercell's settings. Unless it is said below, a deep level stays put while those edges move, so its depth changes by that edge's shift.", "The level (+1/0) is shallow: no deeper state of its electron was found by a search that began in PBEsol, and a hydrogen-like model with a calculated band mass of 0.26 free-electron masses binds it by roughly 0.021 eV.", "At a charge of +1, it has 7 S at 3.24 to 3.47 Å, 7 Ag at 3.73 to 4.11 Å and 1 Rb at 4.11 Å, where Rb had 7 S at 3.39 to 3.62 Å, 7 Ag at 3.72 to 4.06 Å and 1 Rb at 4.03 Å.", "These energies put the crystal 9 meV per atom above its competing phases of other formulas, which is within the functional's error, so it is taken as level with them, which narrows the chemical potentials' range or fixes them.", "At a charge of −1 the extra electrons spread widely from each of the search's usual starting structures that settled in PBEsol, whose conduction band lies too low. So four distorted starting structures were relaxed again at a k-point where that band lies 0.61 eV higher. None gave a settled structure with those electrons localised in the gap. A DX centre isn't ruled out.", "With the Fermi level less than 0.06 eV above the valence-band top its energy is below zero, so it would form until it had pushed the Fermi level back.", "The remaining notes are on the crystal's structure and ground state.", "Another structure of this formula, one from OQMD in space group P-3m1, lies 6 meV per atom below the crystal."], "on_the_method": {"known_error": "Twenty donors' levels were 0.15 eV from measured ones on average, but the seven deeper than 0.1 eV were 0.4 off and the worst 1.4; formation energies were 0.5 eV off for Schottky and Frenkel pairs, nearly all in halides, and a like calculation of neutral oxygen vacancies was 0.8 eV off."}}, "run_times": {"this_property": ["Our DFT code, r²SCAN single point (12 atoms, 36 k-points): 8 s on 4 vCPUs (AMD EPYC).", "Our DFT code, HSE06 single point with band energies (12 atoms, 60 k-points, bands at 3 k-points): 2.3 min on 16 vCPUs (AMD EPYC).", "Our DFT code, r²SCAN single point with band energies (12 atoms, 80 k-points, bands at 4 k-points): 14 s on 4 vCPUs (AMD EPYC).", "Our DFT code, r²SCAN DFPT Γ-point phonons, permittivity and Born charges with their ground state (12 atoms, 144 k-points, 576-point k-mesh for the density and further k-points of its own for the field's response): 3.9 min on 16 vCPUs (AMD EPYC).", "pydefect, finite-size charge corrections, 9 runs: 2 to 3 s each on 4 vCPUs (AMD EPYC), summing to 20 s.", "Its runs, timed or not, include those on the perfect crystal, and any on an element, but not those behind its hull of competing phases."]}}